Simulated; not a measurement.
{"formula": "SrLa2Se4", "space_group": "I-42d", "property": "Seebeck coefficient against doping and temperature", "of": {"carriers": "holes"}, "method": {"name": "Boltzmann equation at a constant relaxation time, on r²SCAN's bands with spin–orbit coupling and without rVV10", "program": "The DFT code and BoltzTraP2 26.3.1", "known_error": "In our only tests with gaps over 1 eV in r²SCAN, on three oxides and TiCoSb, whose gaps reach 2.2 eV, it fell short of all 14 measured coefficients, typically by a third."}, "notes": ["BoltzTraP2 interpolated the bands from 106 k-points that symmetry leaves distinct, and misses further points near the edges by about 1 meV.", "Each mass is that of one parabolic band with as many holes and the same conductivity or Seebeck coefficient.", "The values without an axis are for grains of all orientations side by side.", "While one sign of carrier conducts, the coefficient depends on how the relaxation time changes with energy, and not on its length. The second set of values has scattering in proportion to the density of states, which in doped crystals missed measurements by more, nearly always falling short, and sometimes had the wrong sign.", "Doping only moves the Fermi level in the static crystal's bands, which is crude at 10²¹ per cm³. Phonon drag and polarons are left out, and whether the crystal can be so doped or so heated isn't calculated.", "The remaining notes are on the crystal's structure and ground state.", "The gap in r²SCAN+rVV10 is typically 20 to 30% too narrow, by our tests."], "caution": "The crystal's structure or ground state is in some doubt; see the notes after the results.", "structure": {"cell": {"a": 9.128, "c": 9.099}, "sites": [["Sr", "4a", 0, 0, 0], ["La", "8d", 0.3712, 0.25, 0.125], ["Se", "16e", 0.0751, 0.1743, 0.3056]], "relaxed_in": "r²SCAN+rVV10", "starting_structure": "a calculated one from the Materials Project"}, "values": {"net_doping_per_cm3": [1e+18, 1e+19, 1e+20, 1e+21], "seebeck_coefficient_microvolt_per_K": {"300 K": [505, 311, 151, 73], "600 K": [647, 450, 265, 119], "900 K": [719, 521, 327, 152]}, "seebeck_coefficient_with_scattering_by_density_of_states_microvolt_per_K": {"300 K": [426, 232, 68, 12], "600 K": [539, 342, 156, 39], "900 K": [614, 417, 224, 72]}, "seebeck_coefficient_by_axis_microvolt_per_K": {"a": {"300 K": [502, 308, 148, 71], "600 K": [643, 446, 261, 116], "900 K": [714, 516, 322, 146]}, "c": {"300 K": [549, 354, 186, 86], "600 K": [692, 495, 305, 146], "900 K": [768, 570, 374, 196]}}, "conductivity_over_relaxation_time_1e18_per_ohm_m_s": {"300 K": [0.035, 0.34, 2.9, 21], "600 K": [0.025, 0.25, 2.4, 18], "900 K": [0.02, 0.2, 1.9, 16]}, "conductivity_over_relaxation_time_by_axis_1e18_per_ohm_m_s": {"a": {"300 K": [0.05, 0.49, 4.1, 28], "600 K": [0.035, 0.35, 3.3, 25], "900 K": [0.027, 0.27, 2.6, 21]}, "c": {"300 K": [0.0056, 0.056, 0.59, 6.2], "600 K": [0.0058, 0.058, 0.58, 5.7], "900 K": [0.0056, 0.056, 0.56, 5.4]}}, "fermi_level_below_the_valence_band_top_eV": {"300 K": [-0.09, -0.03, 0.05, 0.19], "600 K": [-0.25, -0.13, 0.0, 0.17], "900 K": [-0.45, -0.27, -0.08, 0.13]}, "conductivity_mass_in_electron_masses": {"300 K": [0.8, 0.82, 0.96, 1.4], "600 K": [1.1, 1.1, 1.2, 1.5], "900 K": [1.4, 1.4, 1.5, 1.8]}, "seebeck_mass_in_electron_masses": {"300 K": [1.1, 1.1, 1.3, 2.5], "600 K": [1.6, 1.7, 1.8, 2.2], "900 K": [1.9, 1.9, 2.0, 2.1]}, "highest_power_factor_over_relaxation_time_1e10_W_per_m_K2_s": {"300 K": 11, "600 K": 27, "900 K": 37}, "doping_at_that_power_factor_per_cm3": {"300 K": 8e+20, "600 K": 7e+20, "900 K": 8e+20}, "seebeck_coefficient_at_that_power_factor_microvolt_per_K": {"300 K": 79, "600 K": 139, "900 K": 166}, "with_a_coefficient_of_at_least_100_microvolt_per_K": {"highest_power_factor_over_relaxation_time_1e10_W_per_m_K2_s": {"300 K": 9.8}, "doping_at_that_power_factor_per_cm3": {"300 K": 4e+20}, "seebeck_coefficient_at_that_power_factor_microvolt_per_K": {"300 K": 101}}, "gap_of_these_bands_eV": 2.13}, "ground_state": {"method": "r²SCAN+rVV10", "program": "dft", "energy_above_hull_meV_per_atom": 0, "magnetic_order": "none"}, "notes_on_the_results": {"notes": ["The bands have a gap of 2.13 eV, against a gap of 2.27 eV without spin–orbit coupling. r²SCAN puts empty f bands too low and filled ones too high, so these results would be unreliable if the narrow f bands of La lay near a band edge, which this calculation doesn't tell.", "Within 0.3 eV of their top, the valence bands have maxima at Γ (one valley), at Γ (one valley, 0.12 eV lower) and at the zone-boundary point k = (1, 0, 0) (one valley, 0.17 eV lower). Here k is in the reciprocal axes of the conventional cell. Valleys with a barrier of under 15 meV between them count as one.", "The highest power factor is sought among the dopings of 10¹⁷ to 10²¹ per cm³ that give the coefficient the carriers' own sign, and leave the Fermi level within 0.5 eV of the gap. At 300 K its coefficient is under 100 μV/K in size, so the carriers' own conduction of heat would leave a poor thermoelectric.", "The remaining notes are on the crystal's structure and ground state.", "Learned potentials relaxed some other structures of this formula and put them higher, and DFT didn't calculate them, so one may still be lower."]}, "run_times": {"this_property": ["r²SCAN single point, 2 runs (14 atoms): 17 s (3×3×3 k-mesh) and 30 s (5×5×5 k-mesh) on 4 vCPUs (AMD EPYC).", "r²SCAN single point with band energies, 2 runs (14 atoms, 3×3×3 k-mesh): 21 s (bands at 6 k-points) and 52 s (bands at 37 k-points) on 4 vCPUs (AMD EPYC).", "r²SCAN+SOC single point with band energies, 3 runs (14 atoms, 3×3×3 k-mesh): from 26 s (bands at 31 k-points) to 64 s (bands at 85 k-points) on 16 vCPUs, summing to 2.5 min.", "BoltzTraP2, band interpolation and Boltzmann transport (14 atoms, 46 bands, 106 irreducible k-points): 10 s on 4 vCPUs (AMD EPYC).", "BoltzTraP2, band interpolation and search for valleys (14 atoms, 46 bands, 106 irreducible k-points): 3 s on 4 vCPUs (AMD EPYC).", "Together these used 50 vCPU-minutes."]}}